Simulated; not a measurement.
{"formula": "FeO", "space_group": "C2/c", "property": "Bader charges", "method": {"name": "r²SCAN+U (U = 2.5 eV on Fe), with Bader's analysis of the density", "program": "our DFT code", "known_error": "In our tests on over 100 crystals, our DFT code's and VASP's mean charges of an element differed by 0.01 e in the median, and by about 0.3 e at most, in perchlorates, where our DFT code's match a calculation with all the electrons."}, "notes": ["A Bader charge is not an oxidation state: in a salt it's usually smaller, and in an alloy it also counts how the atoms share the space.", "Our own script averages the atoms' charges, and gives any maximum of the density on a bond between two like atoms of a non-metal or metalloid to those atoms.", "The remaining notes are on the crystal's structure and ground state.", "In our tests on oxides, the gap in r²SCAN with a U missed measured ones by 0.5 eV on average, and was about as often too wide as too narrow.", "r²SCAN+U can choose the wrong magnetic order, or give one to a crystal that really has none.", "With a U, an order of the d orbitals can distort a crystal far more than it really does."], "caution": "The crystal's structure or ground state is in some doubt; see the notes after the results.", "structure": {"cell": {"a": 5.416, "b": 3.06, "c": 5.362, "beta": 112.07}, "sites": [["Fe", "4c", 0.25, 0.25, 0], ["O", "4e", 0, 0.2037, 0.25]], "relaxed_in": "r²SCAN+U (U = 2.5 eV on Fe)", "starting_structure": "a calculated one from the Materials Project"}, "values": {"mean_charges_e": {"Fe": 1.42, "O": -1.42}, "mean_basin_volumes_Å3": {"Fe": 9.2, "O": 11.4}}, "ground_state": {"method": "r²SCAN+U", "program": "our DFT code", "energy_above_hull_meV_per_atom": 10, "magnetic_order": "antiferromagnetic"}, "notes_on_the_results": {"notes": ["The remaining notes are on the crystal's structure and ground state.", "The crystal's relaxation began in space group C2/m with 4 atoms in the primitive cell, and didn't keep that symmetry.", "The lowest calculated mixture of competing phases rests on the fitted energy of Fe, with which that metal's compounds are usually off by 0.1 eV for each of its atoms, and seldom by over 0.3. Alloys and other metal-rich compounds of Fe are left out in r²SCAN+U, and one of them might lower the mixture."]}, "run_times": {"this_property": ["Our DFT code, r²SCAN+U single point with Bader charges (8 atoms, 432 k-points, spin-polarised): 26 s on 16 vCPUs (AMD EPYC)."]}}